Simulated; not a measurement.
{"formula": "TlNpSnBr6", "space_group": "P-31c", "property": "orbital make-up of the electronic states", "method": {"name": "r²SCAN+U (U = 1 eV on Np), with Löwdin's projections of the states", "program": "dft", "known_error": "We haven't tested it with a U on an f shell, and without a U another choice of orbitals often changes a share by 10 to 60% of itself, and typically moves a centre by 0.1 eV, or by 0.3 for an early metal's d and 0.7 for a metal's p."}, "notes": ["The DFT code projects the states on free atoms' orbitals, made orthogonal by Löwdin's method, and our own script averages over energy, so counts and shares are approximate.", "A shell's centre is the mean energy of the middle 80% of its filled states, over all its element's atoms, and its marks are the means around their 10% and 90% points. Its count includes its share of the bonds, so a formally empty shell has one too.", "Energies are from the valence-band top, and states are counted down to −12 eV, or −17 for Tl 6s, Tl 6p, Np 6d, Sn 5s, Sn 5p and Br 4p. A shell may have gaps between its marks, so its centre is a mean and needn't be a level. Weight in a distant band can pull a mark far out, and the centre too.", "The U lowers the filled states of the shell that it acts on and raises the empty ones, so these figures depend on its size.", "In reality the 5f states of Np are much changed by spin–orbit coupling and by correlation, which are left out, so their figures are only a rough guide.", "The shares of the highest filled and the lowest empty state are means over any states that are degenerate with them. Those within 0.3 eV can differ, since a flatter band nearby can outweigh that state.", "The rest of the states lies in shells that aren't named, such as most elements' outer s, or in no orbital, as between the atoms. Most metals' empty p shells aren't projected on, so their neighbours' counts and shares take in part of that weight.", "The d shell of Np is wide enough to take in part of the neighbours' states, so its weight in the filled states can be too high.", "These states are calculated without spin–orbit coupling, which would split Br 4p, Sn 5p and Tl 6p.", "The remaining notes are on the crystal's structure and ground state.", "The ground state's moments on neptunium are the spins alone, without the orbital moments that spin–orbit coupling brings. The real moments on neptunium, and their order, may be quite different, or they may vanish.", "With spin–orbit coupling a gap in r²SCAN+U is usually too narrow, so it needn't be nearer the real one than the gap without.", "r²SCAN+U can choose the wrong magnetic order, or give one to a crystal that really has none."], "caution": "The crystal's structure or ground state is in some doubt; see the notes after the results.", "structure": {"cell": {"a": 7.613, "c": 14.094}, "sites": [["Tl", "2b", 0, 0, 0], ["Np", "2c", "1/3", "2/3", 0.25], ["Sn", "2d", "2/3", "1/3", 0.25], ["Br", "12i", 0.0072, 0.3698, 0.1306]], "relaxed_in": "r²SCAN+U (U = 1 eV on Np)", "starting_structure": "a calculated one from the Alexandria database"}, "values": {"filled_shells": {"Tl 6s": {"electrons_per_atom": 2.0, "centre_eV": -4.28, "lower_mark_eV": -5.2, "upper_mark_eV": -1.5}, "Tl 6p": {"electrons_per_atom": 0.7, "centre_eV": null, "lower_mark_eV": null, "upper_mark_eV": -1.8}, "Np 6d": {"electrons_per_atom": 1.7, "centre_eV": null, "lower_mark_eV": null, "upper_mark_eV": -1.8}, "Np 5f": {"electrons_per_atom": 4.2, "centre_eV": -0.4, "lower_mark_eV": -1.9, "upper_mark_eV": -0.1}, "Sn 5s": {"electrons_per_atom": 2.0, "centre_eV": -5.2, "lower_mark_eV": -7.1, "upper_mark_eV": -0.6}, "Sn 5p": {"electrons_per_atom": 1.4, "centre_eV": null, "lower_mark_eV": null, "upper_mark_eV": -2.7}, "Br 4p": {"electrons_per_atom": 5.3, "centre_eV": -2.52, "lower_mark_eV": -3.7, "upper_mark_eV": -1.5}}, "shares_within_0.3_eV_of_the_valence_band_top_percent": {"Np 5f": 83, "Br 4p": 15, "Sn 5s": 1, "Tl 6s": 1}, "shares_within_0.3_eV_of_the_conduction_band_bottom_percent": {"Np 5f": 94, "Br 4p": 3, "Tl 6p": 1, "Sn 5p": 1, "the rest": 1}, "shares_of_the_highest_filled_state_percent": {"Br 4p": 41, "Np 5f": 39, "Sn 5s": 11, "Tl 6s": 5, "Np 6d": 2, "the rest": 1}, "shares_of_the_lowest_empty_state_percent": {"Np 5f": 87, "Sn 5p": 4, "Tl 6p": 4, "Br 4p": 3, "the rest": 2}, "other_spins_edge_below_the_valence_band_top_eV": 0.37, "other_spins_edge_above_the_conduction_band_bottom_eV": 0.43, "top_and_bottom_have_opposite_spins": false}, "ground_state": {"method": "r²SCAN+U", "program": "dft", "energy_above_hull_meV_per_atom": 36, "magnetic_order": "ferromagnetic", "kind_of_order_is_decided_in_this_method": false}, "notes_on_the_results": {"notes": ["Part of Tl 6p lies far down, among the s bands, which pull its lower mark down to −14.7 eV, and can pull its centre too, which comes out at −4.75 eV, so neither is given as a value.", "Part of Np 6d lies far down, among the s bands, which pull its lower mark down to −14.8 eV, and can pull its centre too, which comes out at −4.49 eV, so neither is given as a value.", "Part of Sn 5p lies far down, among the s bands, which pull its lower mark down to −13.6 eV, and can pull its centre too, which comes out at −4.31 eV, so neither is given as a value.", "The remaining notes are on the crystal's structure and ground state.", "The magnetic order is undecided, since the lowest states are too close to rank with confidence. The spins lie 7.6 Å or more apart and hardly couple, so they would be paramagnetic at all but the lowest temperatures.", "The gap depends on the order: in r²SCAN+U and on the same k-points, another state, with opposed spins and no net moment, has a gap that is 0.09 eV wider.", "The electrons with a U may settle in several states, and this is the lowest that a search found in this cell."]}, "run_times": {"this_property": ["r²SCAN+U single point with density of states (18 atoms, 48 k-points, 324-point k-mesh for the density of states, spin-polarised): 78 s on 16 vCPUs (Intel Xeon)."]}}